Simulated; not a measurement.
{"material": "amorphous B₀.₆La₀.₄O₀.₉₁N₀.₃₉ on monolayer WSe₂", "family": "amorphous insulators on monolayer channels", "design": {"channel": "WSe2", "host": "B", "guest": "La", "share": 0.4, "nitrogen": 0.3}, "what": "one periodic stack of amorphous B₀.₆La₀.₄O₀.₉₁N₀.₃₉ and monolayer WSe₂, with two interfaces", "formula": "La24W12B36H8N24O58Se24", "method": "A stack is periodic, with one perfect trigonal prismatic sheet of 12 formula units between the two faces of a film of the insulator. The film was melted and quenched alone by the learned potential PET-MAD, with every mass set to 25 u, and four hydrogens on each face, which extra anions balance (two H₂O in an oxide). Restraints kept it within 21 Å, the anions apart, and each hydrogen on an anion near its face. That potential, with D3's dispersion, laid the sheet on the film and set the stack's height. Then r²SCAN+rVV10 relaxed its atoms for up to about eight steps at Γ, and r²SCAN at one other k-point lined up the sheet and the film's middle by the potentials at their atoms. The insulator's edges are medians over 6 cells of the glass alone, which PET-MAD quenched and r²SCAN relaxed. They are from PBE0 with 1/ε∞ of exact exchange, in one snapshot of PET-MAD's zero-point and 300 K vibrations. The sheet is cut from the 2H crystal, as r²SCAN+rVV10 relaxes that. Its edges are the free sheet's in HSE06, each moved as spin–orbit coupling moves r²SCAN's. The code is our DFT code, but for the crystal, the spin–orbit shifts and the glass's ε∞, which are VASP's.", "check_against_measurements": {"summary": "This method failed its check, against 20 barriers for holes by photoemission on MoS₂ and WS₂ of one or more layers. A change of insulator was 1.31 eV off (root mean square), where 0.5 was allowed and predicting no change gives 1.28. The values were 1.0 eV off, and the worst, one each of TiO₂ and ZnO, 2.5 eV. Three changes of channel on silica were 0.95 eV off, against 0.57. Six conduction edges by internal photoemission were from 0.4 eV too low to 1.4 eV too high. These figures are from before hydrogen was tethered to the anions in the melt. The channel's gap, which the barrier for electrons subtracts, is unchecked, as are the density, the permittivity and the bonds.", "properties": {}}, "caveats": ["The barriers rest on the dipoles of the film's faces, which the potential and the assumed amount of hydrogen set, and the standard errors leave that out. The potential feels no long-range field, and nothing keeps a film unpolarised. So a stack's barriers are for the film's middle, between faces whose own can differ by 2 eV. An insulator that is grown on a sheet may meet it quite differently, and its screening of the sheet's gap isn't included.", "A stack has a gap if r²SCAN gives it over 0.3 eV at its one k-point. The others are averaged in, and the mean is unsound if they are the majority.", "By our own rule, a cell is partly crystallised if its cations' strongest Bragg peak is over half a perfect crystal's. Glassy ones have 0.15 to 0.4 of it, and some lie between.", "The hybrid's gaps of these glasses can miss those of real films by about 2 eV either way. Silica's is 9.9 eV against a measured 8.9 (Afanas'ev and Stesmans, 2000).", "The quick quench leaves defects in some films, such as molecules of water, or silicon with under four anions."], "this_stack": {"electron_barrier_ev": 2.536, "hole_barrier_ev": 0.74, "r2scan_gap_at_one_k_point_ev": 1.541}, "mean_of_all_stacks": {"electron_barrier_ev": 2.305, "hole_barrier_ev": 0.961, "percent_with_a_gap": 100.0}, "partly_crystallised": false, "strongest_bragg_peak_of_the_cations": 0.142, "closest_pair_across_without_hydrogen": {"atoms": "Se–O", "angstrom": 3.01}, "hydrogens_on_no_anion": 0, "oxygens_with_two_or_more_hydrogens": 0, "quench_ps": 15.3, "structure_from_learned_potential": {"lattice_angstrom": [[11.424, 0.0, 0.0], [-5.712, 9.894, 0.0], [0.0, 0.0, 27.642]], "sites_fractional": [["W", 0.1727, 0.6679, 0.0508], ["Se", 0.8388, 0.3349, 0.9907], ["Se", 0.8388, 0.3355, 0.1109], ["W", 0.3387, 0.002, 0.0511], ["Se", 0.0055, 0.6676, 0.9901], ["Se", 0.0057, 0.6689, 0.1096], ["W", 0.1712, 0.1679, 0.0505], ["Se", 0.8375, 0.8342, 0.9904], ["Se", 0.8401, 0.836, 0.1111], ["W", 0.3387, 0.5019, 0.0514], ["Se", 0.0049, 0.1682, 0.99], ["Se", 0.0051, 0.1682, 0.1108], ["W", 0.5067, 0.835, 0.0516], ["Se", 0.1727, 0.5015, 0.9908], ["Se", 0.1712, 0.5013, 0.1112], ["W", 0.5054, 0.3354, 0.0515], ["Se", 0.1727, 0.0018, 0.9903], ["Se", 0.1711, 0.0014, 0.1104], ["W", 0.6719, 0.6694, 0.0517], ["Se", 0.3396, 0.3354, 0.9913], ["Se", 0.3373, 0.3339, 0.1113], ["W", 0.8387, 0.0013, 0.0507], ["Se", 0.5055, 0.6683, 0.9912], ["Se", 0.505, 0.6681, 0.1119], ["W", 0.6722, 0.1685, 0.0509], ["Se", 0.3409, 0.8348, 0.9921], ["Se", 0.3384, 0.835, 0.1113], ["W", 0.8378, 0.5014, 0.0507], ["Se", 0.5057, 0.1692, 0.991], ["Se", 0.5052, 0.1681, 0.1113], ["W", 0.005, 0.8358, 0.05], ["Se", 0.6708, 0.5033, 0.9919], ["Se", 0.6724, 0.5022, 0.1117], ["W", 0.0055, 0.3349, 0.0507], ["Se", 0.672, 0.0015, 0.9906], ["Se", 0.6732, 0.0026, 0.1113], ["O", 0.7925, 0.2665, 0.3767], ["O", 0.7998, 0.1983, 0.5664], ["O", 0.0601, 0.1388, 0.5142], ["B", 0.8956, 0.3431, 0.4036], ["B", 0.51, 0.0956, 0.5323], ["O", 0.9349, 0.8099, 0.7821], ["O", 0.9683, 0.4974, 0.552], ["O", 0.795, 0.1675, 0.4821], ["La", 0.2478, 0.4949, 0.407], ["B", 0.8194, 0.9241, 0.6257], ["B", 0.3392, 0.1159, 0.7603], ["O", 0.203, 0.576, 0.4886], ["O", 0.3635, 0.886, 0.6256], ["O", 0.1246, 0.8001, 0.6274], ["B", 0.9929, 0.7072, 0.6447], ["La", 0.7115, 0.4245, 0.3266], ["La", 0.661, 0.2529, 0.7655], ["O", 0.3415, 0.6139, 0.6272], ["La", 0.7649, 0.6756, 0.549], ["La", 0.2886, 0.0955, 0.3846], ["N", 0.9994, 0.4253, 0.4296], ["B", 0.9254, 0.8208, 0.8314], ["N", 0.0412, 0.1418, 0.6267], ["O", 0.2367, 0.138, 0.4686], ["B", 0.2491, 0.999, 0.2625], ["N", 0.2002, 0.3875, 0.5978], ["N", 0.2729, 0.8844, 0.8822], ["B", 0.9653, 0.0252, 0.3684], ["O", 0.7769, 0.6899, 0.3014], ["B", 0.33, 0.6071, 0.5026], ["O", 0.8312, 0.178, 0.763], ["O", 0.9531, 0.7213, 0.6889], ["La", 0.3977, 0.4362, 0.8037], ["O", 0.6262, 0.8545, 0.8464], ["B", 0.5687, 0.7664, 0.4716], ["B", 0.0866, 0.232, 0.3212], ["N", 0.803, 0.4777, 0.7855], ["O", 0.6578, 0.4887, 0.2567], ["La", 0.0039, 0.6284, 0.4778], ["N", 0.6329, 0.4958, 0.3986], ["La", 0.7514, 0.6174, 0.7441], ["La", 0.0188, 0.3315, 0.5148], ["O", 0.2524, 0.5396, 0.7794], ["B", 0.1658, 0.2012, 0.4813], ["B", 0.145, 0.8531, 0.8741], ["B", 0.1993, 0.7668, 0.3917], ["O", 0.6201, 0.6545, 0.8119], ["O", 0.5829, 0.8511, 0.2714], ["O", 0.909, 0.6033, 0.6138], ["B", 0.7487, 0.5646, 0.4334], ["La", 0.6175, 0.0544, 0.4261], ["O", 0.5561, 0.0276, 0.336], ["O", 0.1902, 0.0229, 0.228], ["N", 0.3733, 0.5767, 0.545], ["O", 0.5289, 0.3975, 0.7434], ["N", 0.1256, 0.8195, 0.4084], ["O", 0.6155, 0.6685, 0.6123], ["La", 0.1124, 0.9952, 0.5566], ["O", 0.4744, 0.1384, 0.4338], ["B", 0.9548, 0.5102, 0.5997], ["O", 0.6469, 0.1202, 0.8357], ["La", 0.4675, 0.9214, 0.8271], ["O", 0.981, 0.4453, 0.6359], ["B", 0.1346, 0.2645, 0.6135], ["O", 0.4838, 0.3504, 0.8644], ["O", 0.152, 0.6853, 0.7991], ["O", 0.6739, 0.2172, 0.2839], ["B", 0.0084, 0.0486, 0.6653], ["N", 0.3297, 0.0896, 0.7086], ["N", 0.273, 0.9533, 0.3028], ["O", 0.7227, 0.9558, 0.6164], ["O", 0.8363, 0.0035, 0.3588], ["O", 0.1023, 0.0371, 0.6932], ["La", 0.4744, 0.1292, 0.6338], ["N", 0.9811, 0.6893, 0.23], ["B", 0.2432, 0.806, 0.6477], ["N", 0.2787, 0.7214, 0.3764], ["O", 0.3399, 0.411, 0.7156], ["La", 0.9812, 0.9011, 0.2753], ["B", 0.6826, 0.7781, 0.8351], ["B", 0.6636, 0.8092, 0.2497], ["N", 0.5813, 0.0311, 0.525], ["La", 0.1315, 0.8521, 0.7415], ["O", 0.6378, 0.7706, 0.5119], ["B", 0.5377, 0.7665, 0.7236], ["B", 0.3056, 0.5244, 0.5887], ["B", 0.5707, 0.1488, 0.3174], ["N", 0.2568, 0.1616, 0.7847], ["N", 0.0207, 0.1473, 0.2805], ["O", 0.6175, 0.6736, 0.2418], ["O", 0.2092, 0.5838, 0.2691], ["B", 0.2042, 0.6133, 0.7904], ["O", 0.3864, 0.345, 0.3978], ["B", 0.9617, 0.2128, 0.7526], ["O", 0.7954, 0.9073, 0.2418], ["O", 0.9925, 0.7907, 0.5229], ["B", 0.4967, 0.4693, 0.3878], ["O", 0.4289, 0.6794, 0.4657], ["O", 0.8743, 0.9594, 0.6739], ["La", 0.9207, 0.5176, 0.8545], ["O", 0.6295, 0.8502, 0.4328], ["O", 0.4971, 0.8309, 0.7492], ["B", 0.6821, 0.6142, 0.2651], ["N", 0.454, 0.1666, 0.5455], ["N", 0.2196, 0.3636, 0.8763], ["La", 0.3692, 0.8102, 0.3023], ["B", 0.2358, 0.0923, 0.6758], ["N", 0.9914, 0.9165, 0.3719], ["La", 0.4937, 0.3184, 0.4749], ["O", 0.2635, 0.1174, 0.6282], ["N", 0.019, 0.8096, 0.8625], ["N", 0.7417, 0.522, 0.4821], ["La", 0.1883, 0.4978, 0.686], ["La", 0.8432, 0.1244, 0.8484], ["B", 0.7294, 0.1335, 0.5262], ["N", 0.5743, 0.6924, 0.6986], ["O", 0.2202, 0.7355, 0.6902], ["B", 0.5717, 0.6169, 0.6564], ["O", 0.7094, 0.3975, 0.896], ["La", 0.7139, 0.7508, 0.377], ["B", 0.596, 0.3737, 0.8809], ["O", 0.8825, 0.8803, 0.5947], ["N", 0.0305, 0.1691, 0.786], ["O", 0.0196, 0.2848, 0.7111], ["O", 0.5101, 0.2153, 0.3359], ["O", 0.0755, 0.1612, 0.3651], ["B", 0.1801, 0.4779, 0.2927], ["O", 0.536, 0.4802, 0.6643], ["La", 0.8358, 0.1929, 0.6514], ["N", 0.8702, 0.6823, 0.4115], ["B", 0.1413, 0.1606, 0.7821], ["O", 0.9574, 0.3462, 0.8599], ["O", 0.4151, 0.0748, 0.7854], ["O", 0.2, 0.3295, 0.4674], ["N", 0.1539, 0.377, 0.3222], ["La", 0.5151, 0.8034, 0.5825], ["La", 0.7698, 0.077, 0.2898], ["O", 0.6608, 0.2091, 0.6809], ["B", 0.9921, 0.8037, 0.3979], ["B", 0.4616, 0.4231, 0.7069], ["O", 0.4786, 0.5731, 0.3706], ["O", 0.8214, 0.8382, 0.8492], ["H", 0.885, 0.6085, 0.229], ["H", 0.0412, 0.655, 0.2438], ["H", 0.0094, 0.7099, 0.1944], ["H", 0.053, 0.1972, 0.2482], ["H", 0.1285, 0.3599, 0.8696], ["H", 0.1987, 0.268, 0.8844], ["H", 0.3103, 0.9168, 0.916], ["H", 0.2552, 0.4154, 0.9079]]}, "structure_after_r2scan": {"lattice_angstrom": [[11.424, 0.0, 0.0], [-5.712, 9.894, 0.0], [0.0, 0.0, 27.642]], "sites_fractional": [["W", 0.2354, 0.7366, 0.0564], ["Se", 0.9007, 0.4039, 0.996], ["Se", 0.9009, 0.4034, 0.1173], ["W", 0.4012, 0.0702, 0.0565], ["Se", 0.0677, 0.7362, 0.9962], ["Se", 0.0692, 0.7383, 0.116], ["W", 0.2351, 0.2375, 0.0563], ["Se", 0.9002, 0.903, 0.9962], ["Se", 0.9029, 0.9039, 0.1177], ["W", 0.4014, 0.5703, 0.0571], ["Se", 0.0663, 0.236, 0.9964], ["Se", 0.0685, 0.2372, 0.117], ["W", 0.5683, 0.9033, 0.0572], ["Se", 0.2347, 0.5698, 0.9961], ["Se", 0.2341, 0.57, 0.1172], ["W", 0.5682, 0.4039, 0.057], ["Se", 0.2347, 0.0709, 0.9957], ["Se", 0.2352, 0.0716, 0.1164], ["W", 0.7349, 0.7375, 0.0575], ["Se", 0.4025, 0.4047, 0.9964], ["Se", 0.4009, 0.4032, 0.1174], ["W", 0.901, 0.0694, 0.0571], ["Se", 0.5686, 0.737, 0.9967], ["Se", 0.5675, 0.7368, 0.1179], ["W", 0.7345, 0.2372, 0.0567], ["Se", 0.403, 0.9033, 0.9966], ["Se", 0.4007, 0.9035, 0.1173], ["W", 0.9004, 0.5698, 0.0568], ["Se", 0.5677, 0.237, 0.9964], ["Se", 0.5674, 0.2364, 0.1172], ["W", 0.0682, 0.9047, 0.0562], ["Se", 0.7344, 0.5719, 0.9968], ["Se", 0.7346, 0.5701, 0.1179], ["W", 0.0672, 0.4037, 0.0566], ["Se", 0.7346, 0.0698, 0.9965], ["Se", 0.7348, 0.0707, 0.1175], ["O", 0.7544, 0.2354, 0.3771], ["O", 0.7657, 0.1892, 0.5656], ["O", 0.0408, 0.1217, 0.5098], ["B", 0.8628, 0.3135, 0.4015], ["B", 0.4718, 0.0576, 0.5303], ["O", 0.9298, 0.7989, 0.7844], ["O", 0.9599, 0.485, 0.5495], ["O", 0.7639, 0.1446, 0.4818], ["La", 0.2218, 0.4707, 0.4019], ["B", 0.8274, 0.926, 0.6223], ["B", 0.3363, 0.1083, 0.7601], ["O", 0.1756, 0.5637, 0.4756], ["O", 0.3613, 0.8682, 0.6315], ["O", 0.1241, 0.7925, 0.6315], ["B", 0.9892, 0.6975, 0.6454], ["La", 0.6822, 0.3926, 0.3254], ["La", 0.6547, 0.2385, 0.7642], ["O", 0.3323, 0.5774, 0.6285], ["La", 0.7633, 0.6718, 0.5481], ["La", 0.2631, 0.067, 0.3792], ["N", 0.9713, 0.3968, 0.4252], ["B", 0.9168, 0.8085, 0.8335], ["N", 0.0472, 0.1479, 0.6237], ["O", 0.2165, 0.1203, 0.4644], ["B", 0.2111, 0.9553, 0.2518], ["N", 0.1943, 0.3768, 0.5793], ["N", 0.2635, 0.8912, 0.8898], ["B", 0.9355, 0.9966, 0.3633], ["O", 0.7404, 0.6566, 0.2979], ["B", 0.2988, 0.6108, 0.4968], ["O", 0.8229, 0.1597, 0.7616], ["O", 0.9434, 0.7093, 0.6891], ["La", 0.3891, 0.4267, 0.8067], ["O", 0.6163, 0.8438, 0.8491], ["B", 0.546, 0.7398, 0.4727], ["B", 0.0553, 0.2006, 0.3174], ["N", 0.8044, 0.465, 0.7862], ["O", 0.6259, 0.4524, 0.2542], ["La", 0.9854, 0.612, 0.474], ["N", 0.609, 0.4695, 0.3974], ["La", 0.7473, 0.6017, 0.7461], ["La", 0.9946, 0.3112, 0.5101], ["O", 0.244, 0.5351, 0.7816], ["B", 0.1465, 0.1848, 0.4772], ["B", 0.1334, 0.8476, 0.8784], ["B", 0.176, 0.74, 0.384], ["O", 0.6115, 0.6456, 0.8126], ["O", 0.5517, 0.8183, 0.2618], ["O", 0.9116, 0.5964, 0.6128], ["B", 0.7262, 0.543, 0.4321], ["La", 0.5927, 0.022, 0.4245], ["O", 0.5289, 0.9933, 0.3311], ["O", 0.141, 0.9561, 0.2158], ["N", 0.3235, 0.6147, 0.5456], ["O", 0.5234, 0.3849, 0.7487], ["N", 0.1008, 0.7907, 0.4008], ["O", 0.6111, 0.6547, 0.6128], ["La", 0.1177, 0.9918, 0.5522], ["O", 0.4476, 0.104, 0.4295], ["B", 0.9554, 0.5025, 0.5975], ["O", 0.6422, 0.1137, 0.8368], ["La", 0.4563, 0.9177, 0.8323], ["O", 0.9853, 0.4384, 0.6332], ["B", 0.1351, 0.265, 0.6041], ["O", 0.4891, 0.3503, 0.8665], ["O", 0.1828, 0.7117, 0.8027], ["O", 0.6528, 0.1871, 0.2812], ["B", 0.0151, 0.0571, 0.6628], ["N", 0.3303, 0.0856, 0.7082], ["N", 0.241, 0.9291, 0.295], ["O", 0.7316, 0.9558, 0.6093], ["O", 0.8054, 0.9713, 0.353], ["O", 0.1047, 0.042, 0.6919], ["La", 0.4686, 0.1097, 0.6314], ["N", 0.9454, 0.6343, 0.2332], ["B", 0.2379, 0.7909, 0.652], ["N", 0.256, 0.6956, 0.3679], ["O", 0.3416, 0.4092, 0.72], ["La", 0.9486, 0.8596, 0.2717], ["B", 0.6734, 0.7683, 0.8365], ["B", 0.6334, 0.7736, 0.2428], ["N", 0.5538, 0.004, 0.5261], ["La", 0.1262, 0.8486, 0.7404], ["O", 0.6059, 0.7362, 0.5142], ["B", 0.5218, 0.7657, 0.7249], ["B", 0.2812, 0.5211, 0.5831], ["B", 0.547, 0.1165, 0.3137], ["N", 0.2507, 0.1487, 0.7853], ["N", 0.9966, 0.1109, 0.2771], ["O", 0.5875, 0.6373, 0.2355], ["O", 0.1721, 0.5526, 0.2642], ["B", 0.2178, 0.6269, 0.791], ["O", 0.3652, 0.3126, 0.3921], ["B", 0.9556, 0.2004, 0.7518], ["O", 0.7662, 0.8701, 0.2354], ["O", 0.9896, 0.782, 0.5197], ["B", 0.4725, 0.4402, 0.385], ["O", 0.4064, 0.6583, 0.4626], ["O", 0.8795, 0.9693, 0.6705], ["La", 0.9229, 0.503, 0.854], ["O", 0.6162, 0.8249, 0.4348], ["O", 0.4799, 0.8212, 0.7549], ["B", 0.6486, 0.5781, 0.2612], ["N", 0.408, 0.1234, 0.5414], ["N", 0.2209, 0.3674, 0.8814], ["La", 0.3397, 0.7847, 0.2934], ["B", 0.2374, 0.0898, 0.675], ["N", 0.9656, 0.89, 0.3665], ["La", 0.4722, 0.2875, 0.4709], ["O", 0.2639, 0.1087, 0.6271], ["N", 0.006, 0.7928, 0.8658], ["N", 0.7198, 0.5075, 0.4815], ["La", 0.1854, 0.4872, 0.6886], ["La", 0.835, 0.1064, 0.8463], ["B", 0.6989, 0.1144, 0.5263], ["N", 0.5621, 0.7051, 0.6947], ["O", 0.2108, 0.7191, 0.6946], ["B", 0.5675, 0.618, 0.6584], ["O", 0.7176, 0.4167, 0.9013], ["La", 0.6866, 0.7225, 0.3754], ["B", 0.6042, 0.3834, 0.8831], ["O", 0.8892, 0.8748, 0.5942], ["N", 0.028, 0.1638, 0.7864], ["O", 0.0131, 0.2737, 0.7106], ["O", 0.4833, 0.1808, 0.3315], ["O", 0.0417, 0.134, 0.3623], ["B", 0.143, 0.4459, 0.2876], ["O", 0.5484, 0.4903, 0.6734], ["La", 0.8344, 0.1867, 0.6483], ["N", 0.8462, 0.6588, 0.4084], ["B", 0.1366, 0.1507, 0.7818], ["O", 0.9504, 0.3262, 0.8651], ["O", 0.4088, 0.0631, 0.7858], ["O", 0.1834, 0.3148, 0.4639], ["N", 0.1166, 0.3453, 0.3172], ["La", 0.5077, 0.7897, 0.5895], ["La", 0.7424, 0.0422, 0.2829], ["O", 0.6549, 0.1968, 0.6792], ["B", 0.9669, 0.777, 0.3925], ["B", 0.4633, 0.4204, 0.7122], ["O", 0.4534, 0.5435, 0.3683], ["O", 0.813, 0.8285, 0.8502], ["H", 0.8488, 0.5569, 0.2275], ["H", 0.9986, 0.5941, 0.2486], ["H", 0.9873, 0.6645, 0.1997], ["H", 0.0281, 0.1592, 0.2446], ["H", 0.1252, 0.3537, 0.8746], ["H", 0.2082, 0.2763, 0.8919], ["H", 0.3034, 0.9671, 0.9144], ["H", 0.2557, 0.4268, 0.9115]]}, "definitions": "The barrier for holes is the channel's valence edge less the insulator's, and that for electrons is the insulator's conduction edge less the channel's. By our own rule, the glass's valence edge passes over one filled level for every 20 anions, which in oxides usually puts it 0.2 to 0.7 eV under the highest, and with nitrogen can put it further. Its conduction edge passes over up to as many empty levels that are spread over fewer than ten atoms.", "run_times": ["r²SCAN and HSE06 on the channel in our DFT code, 2 runs (3 to 12 atoms): 24 to 45 s each on 16 vCPUs (AMD EPYC, Intel Xeon).", "melt, quench and vibrations of the glass with PET-MAD, 6 runs (115 atoms): 1,435 to 3,580 s each on 4 vCPUs (AMD EPYC, Intel Xeon).", "r²SCAN relaxation of the glass in our DFT code, 6 runs (115 atoms): 233 to 1,239 s each on 16 vCPUs (AMD EPYC, Intel Xeon).", "levels of the glass in our DFT code, once with HSE06 and twice with dielectric-dependent PBE0, 6 runs (115 atoms): 185 to 329 s each on 16 vCPUs (AMD EPYC).", "melt and quench of the film with PET-MAD, 16 runs (150 atoms): 1,401 to 4,315 s each on 4 vCPUs (AMD EPYC, Intel Xeon).", "relaxation of the sheet on the film with PET-MAD and D3, 16 runs (186 atoms): 376 to 852 s each on 4 vCPUs (AMD EPYC, Intel Xeon).", "r²SCAN+rVV10 relaxation of the stack in our DFT code, 16 runs (186 atoms): 89 to 483 s each on 16 vCPUs (AMD EPYC, Intel Xeon)."]}